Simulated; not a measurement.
{"formula": "Ba2CaOsO6", "space_group": "Fm-3m", "property": "magnetic ordering temperature, exchange couplings and magnons", "method": {"name": "r²SCAN linear response, with a classical Monte Carlo", "program": "The DFT code and UppASD 6.0.2"}, "notes": ["These values belong to the calculated collinear order, which may well not be the real one, and another order would have others.", "The spins are turned slightly, with all the electrons free to relax, and the energy is mapped on E = −Σ J e·e over pairs of unit vectors, so a positive J favours parallel spins.", "The Curie–Weiss temperature is much rougher than an ordering temperature, and can have the wrong sign where couplings compete.", "A coupling's neighbours are the number of such pairs that an atom of its first site has, on average.", "The values leave out spin–orbit coupling.", "The remaining notes are on the crystal's structure and ground state.", "Without a U, r²SCAN can turn an insulating oxide or halide with moments into a metal.", "The magnetic orders were compared without spin–orbit coupling, which is strong on Os, and can change which is lowest.", "r²SCAN can give a metal moments that are too large, or that the real one lacks, and can choose the wrong order."], "caution": "Some of these results are doubtful; see the notes after them.", "values": {"curie_temperature_K": 68, "mean_field_temperature_K": 138, "curie_weiss_temperature_K": 138, "model_keeps_the_order": true, "magnon_bandwidth_meV": 80, "mean_spins_with_what_they_induce_μB": {"Os": 2.0}, "chief_couplings": [{"pair": "Os–Os", "distance_Å": 5.91, "neighbours": 12, "J_meV": 5.31}, {"pair": "Os–Os", "distance_Å": 8.36, "neighbours": 6, "J_meV": -3.76}, {"pair": "Os–Os", "distance_Å": 10.24, "neighbours": 24, "J_meV": -0.23}]}, "measured": ["The measured Weiss temperature is −156.2 K, from a fit above 100 K, by magnetic susceptibility, on a polycrystal (Thompson et al., arXiv:1312.6553, 2013).", "A measured Weiss temperature is the intercept of a fit, and depends on the range that is fitted and on the crystal field as well as on the exchange.", "Measured: Curie-Weiss temperature -156 K (double perovskite).", "Measured: Curie-Weiss temperature -156.2 K (from a fit above 100 K, by magnetic susceptibility, on a polycrystal)."], "structure": {"cell": {"a": 8.365}, "sites": [["Ba", "8c", 0.25, 0.25, 0.25], ["Ca", "4a", 0, 0, 0], ["Os", "4b", 0.5, 0.5, 0.5], ["O", "24e", 0.2705, 0, 0]], "relaxed_in": "r²SCAN", "starting_structure": "a measured one from the Crystallography Open Database"}, "ground_state": {"method": "r²SCAN", "program": "dft", "energy_above_hull_meV_per_atom": 0, "magnetic_order": "ferromagnetic", "kind_of_order_is_decided_in_this_method": false}, "notes_on_the_results": {"notes": ["An oxide or a halide without a gap is often a false metal, whose couplings can be far from the real crystal's.", "In this calculation it is a metal.", "All of one atom's couplings add up to: Os +35.7 meV. The model fades them out between 12 and 24 Å, and each sum is of the faded ones, though the chief couplings are given whole.", "In the model this order is stable against every small turn, so no spiral, canting or other order lies lower.", "The order's stiffness depends on distant couplings, which fade out of the model between 12 and 24 Å, so the Monte Carlo's figure is rough. Couplings that oppose this order cancel 46% of those that favour it. The Monte Carlo's figure is sensitive to errors in that share.", "The magnons are from linear spin-wave theory without anisotropy, and the stiffness D of ħω = Dq² is 38 meV Å². That is an exchange stiffness A of 0.21 pJ/m. But the long waves depend too much on distant couplings for that to be given as a value. The higher magnons would be broadened by the electrons' spin flips.", "The response is on a k-mesh of 729 points, with a smearing of 0.1 eV.", "A metal's distant couplings converge slowly. In our test on 142 metals of up to 16 atoms, by the force theorem, a k-mesh 1.5 times as fine, with the couplings faded out by 36 Å, changed the mean-field temperature by a median 1%. It changed those stiffnesses and magnon speeds that we would give as values by a median 3%, and one in ten by over 14%, and it reversed the order's stability against small turns in 9 of the metals.", "The remaining notes are on the crystal's structure and ground state.", "The magnetic order is undecided, since the lowest states are too close to rank with confidence.", "The Os ions lie on a symmetry axis and, by a rough count from the net moment, may have their d level partly filled. Uniform strains that split it led to no clearly lower state, but no run started from a Jahn–Teller distortion that alternates from ion to ion. So r²SCAN could have missed a gap that needs such a distortion, or an order of the orbitals or charges."]}, "run_times": {"this_property": ["r²SCAN single point with exchange couplings (10 atoms, 9×9×9 k-mesh, spin-polarised): 5.3 min on 4 vCPUs (Intel Xeon).", "UppASD, classical Heisenberg Monte Carlo temperature scan with the model's ground state and spin waves (1 spin and 190 couplings per cell, supercells of some thousands of spins): 3.3 min on 2 vCPUs (AMD EPYC).", "Together these used 28 vCPU-minutes."]}}